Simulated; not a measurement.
{"formula": "HoFe2B2", "space_group": "I4/mmm", "property": "Bader charges", "method": {"name": "r²SCAN, with Bader's analysis of the density", "program": "our DFT code", "known_error": "In our tests on ten compounds of lanthanides with 4f in the core, our DFT code's charge on the lanthanide was 0.03 to 0.08 e higher than VASP's, and no other element's differed by more."}, "notes": ["A Bader charge is not an oxidation state: in a salt it's usually smaller, and in an alloy it also counts how the atoms share the space.", "Our own script averages the atoms' charges, and gives any maximum of the density on a bond between two like atoms of a non-metal or metalloid to those atoms.", "Electrons between the atoms, as in an electride, count as an atom's unless the density has a maximum there.", "The remaining notes are on the crystal's structure and ground state.", "Ho is calculated as trivalent, with its 4f electrons held in the core, so their moment and levels are left out. Its PAW file is pslibrary's, regenerated with an added f projector that was set by agreement with VASP.", "r²SCAN puts the magnetic metals Cr, Fe and Co too low in energy beside many of their compounds, so one that has been made can seem unstable, most of all where that element is among its competing phases.", "r²SCAN can give a metal moments that are too large, or that the real one lacks, and can choose the wrong order."], "structure": {"cell": {"a": 3.457, "c": 9.667}, "sites": [["Ho", "2a", 0, 0, 0], ["Fe", "4d", 0, 0.5, 0.25], ["B", "4e", 0, 0, 0.3775]], "relaxed_in": "r²SCAN", "starting_structure": "a calculated one from the Materials Project"}, "values": {"mean_charges_e": {"Ho": 1.64, "Fe": 0.14, "B": -0.96}, "mean_basin_volumes_Å3": {"Ho": 13.7, "Fe": 10.9, "B": 11.2}}, "ground_state": {"method": "r²SCAN", "program": "our DFT code", "energy_above_hull_meV_per_atom": 48, "magnetic_order_without_4f_moments": "ferromagnetic"}, "run_times": {"this_property": ["Our DFT code, r²SCAN single point with Bader charges (5 atoms, 1,568 k-points, spin-polarised): 38 s on 4 vCPUs (AMD EPYC)."]}}